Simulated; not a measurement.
{"material": "amorphous SiO₂/largely crystalline HfO₂ with an oxide layer of 75% Al and 25% V", "family": "dipole layers between amorphous silica and largely crystalline hafnia", "design": {"dopant": "V", "codopant": "Al", "share": 75}, "added_cations_1e14_per_cm2": {"Al": 5.44, "V": 1.81}, "method": "Learned potentials made this structure. NEP89 quenched the two films, and PET-MAD relaxed them, and then, with every mass set to 25 u, melted the middle of the stack at 5000 K, held it at 3200 K for 4.5 ps, cooled it to 1400 K in 9 ps and then to 100 K, and relaxed it. r²SCAN at 500 eV (PAW, Γ point, dipole correction) then relaxed it for up to 12 steps, towards 0.12 eV/Å. Atoms tagged 0 stayed where the potentials put them, and those tagged 2 moved as one body. The undoped stacks' and crystalline oxides' values were calculated beforehand in the DFT code, with the same PAW files. A threshold shift is the vacuum step of a blank, which is the same stack with a layer of HfO₂, less this stack's.", "check_against_measurements": "This method missed its check: for six elements, differences between mean shifts were 0.32 V off, where 0.25 was allowed and predicting no change gives 0.44. That supports a large change's direction, and not its size. The other quantities are unchecked. Measured with Al alone, in other stacks: +40 mV for each 10¹⁴/cm² (Suarez-Segovia et al., IEEE Electron Device Letters), and +0.12 V for 0.56 nm of its oxide (Zheng et al., IEEE Transactions on Electron Devices, 2022). No measured shift was compared for V.", "limits": "There is no silicon channel, gate metal or fixed charge, and the layer was put at the interface by hand. The potentials have no explicit long-range electrostatics. PET-MAD's energies favour large dipoles more than r²SCAN's do, so it probably exaggerates differences between layers. The slab's free faces can set its gap. The melt's height is fixed by an assumed volume for each oxide, which the added thickness mostly repeats.", "note": "This is one small glass. Its step scatters from glass to glass by 0.6 to 1.2 V, depending on the layer, so only the mean of many is a prediction. A state's shares are as the DFT code divides it among the atoms, and another division would give other shares.", "zero_of_the_shifts": "The blank only adds HfO₂ to HfO₂, which should shift nothing, yet its vacuum step lies 0.26 ± 0.05 V from that of the stack with no layer, for an unknown cause. So the zero of these shifts is unsure by about that much, and those from the blank were mostly more negative than the measured ones.", "threshold_shift_of_all_cells_V": {"mean": 0.284, "standard_error": 0.077, "cells": 127, "mean_from_the_stack_with_no_layer": 0.555}, "r2SCAN": {"vacuum_step_hafnia_less_silica_eV": -0.883, "slab_gap_eV": 2.427, "highest_filled_state_shares": {"Si": 0.0, "O": 0.95, "Hf": 0.05, "Al": 0.0, "V": 0.0}, "lowest_empty_state_shares": {"Si": 0.0, "O": 0.28, "Hf": 0.02, "Al": 0.01, "V": 0.69}, "threshold_shift_V": -1.199, "largest_force_left_eV_per_angstrom": 0.765, "dopants": {"Al": {"effective_coordination_number": 4.35, "oxygen_bond_angstrom": 1.807, "share_of_its_oxygens_on_Si": 0.38, "share_of_its_oxygens_on_Hf": 0.52}, "V": {"effective_coordination_number": 3.87, "oxygen_bond_angstrom": 1.702, "share_of_its_oxygens_on_Si": 0.25, "share_of_its_oxygens_on_Hf": 0.5}}, "Si_O_Si_bridges": 42, "oxygens_on_one_Si": 12, "O_O_bonds": 0}, "structure_from_the_learned_potentials": {"cell_angstrom": [10.5, 10.5, 29.0], "elements": "Si Si Si O O Si O Si O O O O O Si O Si O Si O O O Si O O Si O O O O O Si Si Si O Si Si O Si O O O O Si O Si O O O O O Si Si O O O Si Si O O O Si O O Si O O O O O O O O Hf O O O Hf O O O O O O O O O O O Hf Hf O O O O Hf O Hf Hf Hf Hf Hf O O O O Hf O Hf O Hf Hf O O O O Hf O O Hf O Hf Hf Hf O O Hf Hf O Hf Hf O O O O Hf O O O O O O O O O Al V O O O O O O O Al V Al O O O Al O Al O Al O O", "tags": "1000001001111010101000100000111111001100000110100011111111101111011010001222122122122221111112211121212112121222112111222112211122122121112212211111111111111111111111", "positions_angstrom": [[3.612, 9.27, 12.433], [4.351, 6.326, 8.981], [2.448, 8.462, 8.133], [2.838, 4.144, 6.292], [7.627, 9.33, 5.435], [5.653, 1.527, 7.882], [5.209, 0.678, 9.159], [7.677, 0.293, 6.129], [6.146, 0.677, 6.563], [8.438, 5.469, 12.681], [7.575, 7.88, 12.088], [3.892, 6.01, 10.531], [6.134, 10.458, 15.49], [7.079, 5.138, 6.235], [8.995, 9.975, 12.325], [1.261, 4.443, 6.542], [0.555, 6.08, 10.242], [0.442, 7.311, 6.483], [3.854, 10.2, 11.147], [1.574, 8.473, 6.749], [0.241, 3.421, 5.741], [9.214, 2.897, 6.058], [7.535, 3.647, 10.935], [8.537, 1.519, 5.398], [8.112, 7.9, 6.065], [5.745, 7.101, 8.823], [7.882, 7.853, 7.686], [10.353, 6.924, 7.934], [9.917, 3.778, 10.211], [2.444, 2.026, 12.325], [0.164, 7.426, 9.455], [9.026, 8.479, 11.728], [7.643, 5.202, 11.318], [10.134, 7.705, 12.742], [7.291, 6.694, 8.675], [4.309, 4.074, 6.971], [8.529, 0.887, 14.429], [9.16, 9.978, 13.971], [3.362, 9.729, 8.481], [4.557, 2.524, 7.283], [8.149, 4.062, 5.673], [8.451, 0.153, 7.547], [8.473, 1.536, 8.415], [9.52, 8.308, 10.212], [3.754, 0.258, 9.659], [7.405, 5.312, 7.827], [1.435, 8.414, 9.393], [3.285, 7.091, 8.047], [7.002, 2.208, 8.485], [9.685, 7.836, 5.63], [4.55, 10.008, 15.368], [8.929, 2.752, 10.97], [7.968, 6.212, 10.07], [4.021, 10.02, 13.819], [9.313, 2.54, 12.487], [2.885, 2.686, 10.935], [4.535, 4.92, 11.561], [8.896, 1.437, 9.992], [2.829, 1.59, 9.744], [4.376, 4.826, 8.406], [0.91, 8.471, 13.515], [4.507, 7.983, 12.21], [3.291, 2.854, 14.858], [0.722, 4.545, 9.745], [0.984, 4.418, 8.162], [1.949, 3.933, 10.577], [4.41, 8.553, 16.132], [9.368, 2.627, 7.655], [3.66, 0.608, 16.146], [7.318, 6.586, 5.5], [1.026, 5.926, 5.905], [5.529, 4.662, 6.045], [3.892, 8.521, 18.443], [3.786, 6.581, 21.779], [6.274, 1.334, 23.538], [3.786, 10.08, 21.781], [6.34, 2.944, 19.492], [6.316, 6.581, 21.581], [1.069, 6.577, 21.602], [1.997, 5.06, 16.124], [6.273, 4.832, 23.536], [3.474, 1.327, 23.599], [7.59, 1.254, 19.702], [8.713, 8.329, 23.602], [1.028, 4.827, 23.558], [6.273, 8.337, 23.531], [9.043, 3.074, 21.787], [7.785, 0.837, 17.003], [0.925, 9.893, 19.424], [3.9, 4.63, 18.192], [7.611, 9.258, 18.963], [10.336, 4.84, 20.046], [2.182, 8.07, 19.374], [6.315, 10.088, 21.577], [2.325, 6.578, 23.182], [4.689, 4.816, 15.966], [0.658, 6.608, 19.363], [8.505, 4.719, 17.063], [10.161, 1.326, 22.082], [3.99, 1.276, 17.995], [7.566, 10.079, 23.166], [5.224, 8.368, 19.883], [1.07, 10.079, 21.601], [5.424, 10.195, 18.097], [4.971, 4.537, 19.864], [2.325, 3.076, 23.181], [0.293, 9.833, 14.18], [10.158, 4.826, 22.084], [0.114, 1.408, 19.948], [7.566, 6.578, 23.169], [2.325, 10.078, 23.182], [9.042, 10.077, 21.785], [10.212, 8.32, 19.987], [2.728, 2.788, 18.428], [6.318, 3.077, 21.579], [1.037, 3.339, 19.416], [5.071, 1.295, 19.943], [9.838, 5.778, 15.507], [7.566, 3.075, 23.168], [3.473, 8.328, 23.598], [4.904, 4.83, 22.062], [5.681, 6.695, 16.228], [7.435, 7.249, 18.957], [1.07, 3.072, 21.6], [3.789, 3.079, 21.783], [8.355, 6.704, 14.276], [9.154, 1.508, 18.359], [4.235, 4.819, 13.166], [4.903, 8.332, 22.06], [4.906, 1.33, 22.062], [0.527, 2.366, 14.663], [1.029, 8.329, 23.559], [8.712, 4.825, 23.6], [9.094, 6.336, 18.373], [10.159, 8.328, 22.084], [1.513, 7.417, 14.565], [10.298, 3.162, 17.872], [2.78, 10.354, 18.727], [1.03, 1.33, 23.559], [8.716, 1.325, 23.6], [2.154, 5.133, 19.094], [9.043, 6.578, 21.79], [3.472, 4.83, 23.597], [6.237, 7.11, 14.24], [7.209, 1.593, 15.487], [1.008, 6.309, 15.888], [6.617, 5.71, 17.933], [4.165, 6.627, 17.737], [8.532, 8.685, 14.699], [7.903, 3.387, 18.389], [0.899, 7.11, 17.346], [4.377, 3.399, 11.041], [7.388, 5.585, 15.623], [1.993, 2.175, 13.949], [4.642, 3.786, 14.607], [6.001, 7.332, 12.555], [10.301, 10.417, 17.934], [6.053, 5.65, 11.687], [5.212, 2.914, 17.788], [6.923, 9.795, 17.172], [6.955, 8.024, 17.034], [6.401, 10.334, 19.765], [2.037, 8.892, 12.461], [9.401, 2.493, 14.222], [8.378, 3.089, 15.564], [5.926, 2.677, 14.648]]}, "structure_after_r2SCAN": {"cell_angstrom": [10.5, 10.5, 29.0], "elements": "Si Si Si O O Si O Si O O O O O Si O Si O Si O O O Si O O Si O O O O O Si Si Si O Si Si O Si O O O O Si O Si O O O O O Si Si O O O Si Si O O O Si O O Si O O O O O O O O Hf O O O Hf O O O O O O O O O O O Hf Hf O O O O Hf O Hf Hf Hf Hf Hf O O O O Hf O Hf O Hf Hf O O O O Hf O O Hf O Hf Hf Hf O O Hf Hf O Hf Hf O O O O Hf O O O O O O O O O Al V O O O O O O O Al V Al O O O Al O Al O Al O O", "tags": "1000001001111010101000100000111111001100000110100011111111101111011010001222122122122221111112211121212112121222112111222112211122122121112212211111111111111111111111", "positions_angstrom": [[3.531, 9.159, 12.308], [4.351, 6.326, 8.981], [2.448, 8.462, 8.133], [2.838, 4.144, 6.292], [7.627, 9.33, 5.435], [5.653, 1.527, 7.882], [5.195, 0.702, 9.155], [7.677, 0.293, 6.129], [6.146, 0.677, 6.563], [8.358, 5.534, 12.706], [7.496, 7.949, 12.016], [3.826, 6.029, 10.495], [5.893, 10.802, 15.24], [7.079, 5.138, 6.235], [8.96, 10.034, 12.214], [1.261, 4.443, 6.542], [0.62, 6.07, 10.238], [0.442, 7.311, 6.483], [3.998, 10.017, 11.052], [1.574, 8.473, 6.749], [0.241, 3.421, 5.741], [9.214, 2.897, 6.058], [7.552, 3.614, 11.039], [8.537, 1.519, 5.398], [8.112, 7.9, 6.065], [5.745, 7.101, 8.823], [7.882, 7.853, 7.686], [10.353, 6.924, 7.934], [9.85, 3.844, 10.132], [2.62, 2.033, 12.602], [0.178, 7.405, 9.458], [8.962, 8.516, 11.668], [7.608, 5.191, 11.342], [10.067, 7.736, 12.676], [7.291, 6.694, 8.675], [4.309, 4.074, 6.971], [8.556, 1.015, 14.359], [9.162, 10.101, 13.857], [3.362, 9.729, 8.481], [4.557, 2.524, 7.283], [8.149, 4.062, 5.673], [8.451, 0.153, 7.547], [8.473, 1.536, 8.415], [9.496, 8.276, 10.17], [3.759, 0.246, 9.668], [7.405, 5.312, 7.827], [1.428, 8.419, 9.383], [3.285, 7.091, 8.047], [7.002, 2.208, 8.485], [9.685, 7.836, 5.63], [4.36, 10.254, 15.137], [8.983, 2.772, 10.971], [7.939, 6.182, 10.075], [3.862, 10.011, 13.633], [9.532, 2.57, 12.444], [2.876, 2.644, 11.15], [4.467, 4.987, 11.562], [8.917, 1.456, 9.985], [2.819, 1.527, 9.956], [4.376, 4.826, 8.406], [0.866, 8.527, 13.353], [4.381, 7.83, 12.258], [3.173, 3.359, 14.99], [0.737, 4.517, 9.761], [0.984, 4.418, 8.162], [1.863, 3.816, 10.674], [4.262, 8.889, 16.035], [9.368, 2.627, 7.655], [3.271, 0.928, 15.615], [7.318, 6.586, 5.5], [1.026, 5.926, 5.905], [5.529, 4.662, 6.045], [3.404, 8.907, 18.245], [3.245, 7.028, 21.611], [5.732, 1.781, 23.37], [3.245, 10.527, 21.612], [5.845, 3.389, 19.308], [5.774, 7.028, 21.413], [0.527, 7.024, 21.434], [1.987, 5.36, 16.273], [5.731, 5.279, 23.367], [2.932, 1.774, 23.431], [7.048, 1.712, 19.583], [8.172, 8.775, 23.433], [0.486, 5.274, 23.39], [5.732, 8.784, 23.363], [8.501, 3.521, 21.619], [7.356, 1.333, 16.845], [0.468, 10.319, 19.246], [3.467, 5.044, 17.957], [7.062, 9.832, 18.79], [9.892, 5.251, 19.865], [1.733, 8.566, 19.35], [5.774, 10.535, 21.409], [1.783, 7.025, 23.014], [4.663, 5.301, 15.914], [0.385, 6.992, 19.207], [8.562, 4.926, 16.968], [9.619, 1.772, 21.913], [3.506, 1.695, 17.695], [7.024, 10.526, 22.998], [4.574, 9.125, 19.749], [0.528, 10.526, 21.433], [4.927, 10.669, 17.775], [4.505, 4.937, 19.669], [1.783, 3.523, 23.013], [0.3, 9.904, 14.019], [9.616, 5.272, 21.916], [-0.335, 1.812, 19.796], [7.024, 7.025, 23.0], [1.783, 10.525, 23.014], [8.501, 10.523, 21.617], [9.62, 8.658, 19.718], [2.282, 3.144, 18.304], [5.776, 3.524, 21.411], [0.638, 3.734, 19.329], [4.508, 1.721, 19.704], [9.913, 5.997, 15.379], [7.024, 3.522, 23.0], [2.932, 8.775, 23.43], [4.363, 5.277, 21.894], [5.655, 7.111, 16.317], [7.758, 7.952, 18.55], [0.529, 3.519, 21.431], [3.247, 3.526, 21.615], [8.302, 6.856, 14.256], [8.63, 1.892, 18.308], [4.084, 5.064, 13.139], [4.362, 8.779, 21.892], [4.364, 1.777, 21.893], [0.68, 2.257, 14.779], [0.488, 8.776, 23.391], [8.17, 5.272, 23.431], [9.224, 6.677, 17.908], [9.617, 8.775, 21.916], [1.575, 7.531, 14.408], [9.936, 3.471, 17.746], [2.212, 10.743, 18.251], [0.488, 1.776, 23.39], [8.174, 1.771, 23.432], [1.768, 5.51, 19.015], [8.502, 7.024, 21.621], [2.93, 5.276, 23.428], [6.216, 7.257, 14.236], [7.172, 1.948, 15.196], [1.014, 6.602, 15.808], [6.515, 6.518, 18.108], [3.928, 7.028, 17.68], [8.541, 8.816, 14.577], [7.454, 3.834, 18.184], [0.965, 7.611, 17.138], [4.337, 3.445, 11.128], [7.366, 5.883, 15.757], [2.265, 1.931, 14.327], [4.55, 4.18, 14.627], [5.953, 7.345, 12.547], [9.693, 10.73, 17.863], [6.012, 5.648, 11.676], [4.738, 3.323, 17.581], [6.529, 10.275, 16.984], [7.028, 8.586, 16.716], [5.744, 10.73, 19.595], [1.938, 8.885, 12.218], [9.62, 2.552, 14.196], [8.444, 3.316, 15.316], [5.824, 3.05, 14.584]]}, "run_times": ["melt and quench of 2 cells with the learned potential PET-MAD, 64 runs (166 atoms): 2,394 to 5,449 s each on 4 vCPUs (AMD EPYC, Intel Xeon).", "r²SCAN relaxation, 128 runs (166 atoms): 111 to 646 s each on 16 vCPUs (AMD EPYC, Intel Xeon).", "HSE06 single point, 4 runs (166 atoms): 408 to 1,117 s each on 16 vCPUs (AMD EPYC, Intel Xeon)."]}